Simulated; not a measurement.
{"formula": "HfPdZn", "space_group": "Cmcm", "property": "Bader charges", "method": {"name": "r²SCAN, with Bader's analysis of the density", "program": "our DFT code", "known_error": "In our tests on over 100 crystals, our DFT code's and VASP's mean charges of an element differed by 0.01 e in the median, and by about 0.3 e at most, in perchlorates, where our DFT code's match a calculation with all the electrons."}, "notes": ["A Bader charge is not an oxidation state: in a salt it's usually smaller, and in an alloy it also counts how the atoms share the space.", "Our own script averages the atoms' charges, and gives any maximum of the density on a bond between two like atoms of a non-metal or metalloid to those atoms.", "Electrons between the atoms, as in an electride, count as an atom's unless the density has a maximum there.", "The values leave out spin–orbit coupling."], "values": {"mean_charges_e": {"Hf": 1.68, "Pd": -1.55, "Zn": -0.14}, "mean_basin_volumes_Å3": {"Hf": 14.2, "Pd": 21.6, "Zn": 14.8}}, "structure": {"cell": {"a": 4.346, "b": 8.928, "c": 5.221}, "sites": [["Hf", "4c", 0, 0.2985, 0.25], ["Pd", "4c", 0, 0.607, 0.25], ["Zn", "4a", 0, 0, 0]], "relaxed_in": "r²SCAN", "starting_structure": "a calculated one, made by putting other elements into a structure from the Materials Project or the Crystallography Open Database and relaxing it with the learned potential PET-OMat"}, "ground_state": {"method": "r²SCAN", "program": "our DFT code", "energy_above_hull_meV_per_atom": 0, "magnetic_order": "none"}, "run_times": {"this_property": ["Our DFT code, r²SCAN single point with Bader charges (6 atoms, 960 k-points): 46 s on 4 vCPUs (AMD EPYC)."]}}